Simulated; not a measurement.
{"reaction": "[BeI2]2 → 2 BeI2", "what": "Splitting the dimer of beryllium diiodide, in the gas", "about": "Each species is calculated as one uncharged molecule in vacuum, in its lowest form found, whatever its form in a real solid, liquid or vapour. Molecules are chosen to fill series, and some have never been made.", "series": ["Splitting the dimer of MI2, in the gas", "Splitting the dimer of BeZ2, in the gas"], "method": {"program": "The DFT code, in Gaussian basis sets, with all electrons and scalar relativity (X2C).", "structures": "Shapes, conformers and spins were searched with the learned potential OrbMol-v2. The lowest few of each spin were then relaxed in PBE0-D3(BJ), which also gave the harmonic vibrations. That used x2c-TZVPPall on C and H, and the energies' basis on other atoms.", "energies": "Single points on those structures, each with a search for lower electronic states, in x2c-TZVPPall (quadruple zeta from K on) with added diffuse functions, and with no counterpoise correction. Open shells are unrestricted, and so is a singlet where that lowers it. Each species has the spin that is lowest in ωB97M-V, which is the main method. ωB97M(2) is a double hybrid.", "CCSD(T)": "On restricted Hartree–Fock orbitals, in x2c-TZVPPall, plus MP2's change on going to x2c-QZVPPall with added diffuse functions. Hf to Hg instead have cc-pwCVTZ-PP and cc-pwCVQZ-PP, with core potentials. The valence is correlated, with any shells just under it, and the rest is frozen. It isn't extrapolated to a complete basis.", "thermal_terms": "An ideal gas at 1 bar, of rigid rotors with PBE0-D3(BJ)'s unscaled harmonic vibrations. The entropy of modes under about 100 cm⁻¹ is damped by Grimme's formula. Only one conformer counts, so entropies and free energies of floppy molecules are rough. All the methods share these terms, and the spin–orbit shift.", "charges_and_bond_orders": "Intrinsic charges and spin populations come from the DFT code's own form of intrinsic atomic orbitals, and bond orders are Wiberg–Mayer indices in similar orbitals.", "spin_orbit_coupling": "Its shift is that of self-consistent two-component PBE0, in a triple-zeta basis with spin–orbit core potentials on heavy atoms. A light degenerate radical has its first-order lowering instead, and a free F, Cl or Br atom has its hydride's shift plus that lowering (an atom's from the DFT code's built-in PBE atom)."}, "check_against_measurements": "This reaction counts as unchecked, as the check had too few cases like it. On 20 measured enthalpies of splitting dimers (halides of Li, Na, K, Al, Ga, In, Sn and Fe, and Al2Me6), ωB97M-V is off by a mean of 5 kJ/mol (3.1%), and passes the marks that were set beforehand.", "check_of_the_search": "Of 139 random reactions that were searched again, with 2.5 times the effort and other random starts, 0 of 263 species and 2 of 32 saddles came out over 4 kJ/mol lower. The largest fall in a barrier was 41 kJ/mol (13%). The reaction enthalpies moved by a mean of 0.1 kJ/mol (0.04%). That leaves out 1 whose repeat hadn't ended.", "products_less_reactants": {"enthalpy_at_298_K_kJ_per_mol": {"ωB97M-V": 91.9, "PBE0-D3(BJ)": 106.9, "r²SCAN-D4": 89.5, "ωB97M(2)": 89.5, "CCSD(T)": 90.3}, "agreement": "The 5 values agree on its sign. They span 17 kJ/mol, or 19% of ωB97M-V's.", "its_parts_kJ_per_mol": {"ωB97M-V electronic energy": 94.0, "spin–orbit shift": 0.1, "PBE0-D3(BJ) zero-point energy": -2.4, "heating to 298 K": 0.3}, "PBE0-D3(BJ)_entropy_at_298_K_J_per_mol_K": 149, "ωB97M-V_Gibbs_energy_at_1_bar_kJ_per_mol": {"298 K": 48, "500 K": 14, "700 K": -19}, "D3(BJ)_dispersion's_part_of_PBE0's_value_kJ_per_mol": 19.6}, "ceilings_on_the_rate": {"method": "A rough ceiling, as no path was searched: the equilibrium constant, times the rate at which the two products would rejoin if every collision of hard spheres 5 Å across did so, and at most kT/h. A barrier to rejoining, a change of spin or the need to line up makes the real rate lower, perhaps by powers of ten. It's the forward rate alone, in the high-pressure limit, so a small molecule at a reactor's pressure can be far slower, and a surface far faster. The rates aren't checked against measurements, and an error of 10 kJ/mol changes one 8-fold at 300 °C. The methods share their entropies, whose error can be tenfold too, and isn't in the spread.", "200 °C": {"log10_of_the_rate_per_s": {"ωB97M-V": 7.1, "PBE0-D3(BJ)": 5.5, "r²SCAN-D4": 7.4, "ωB97M(2)": 7.4, "CCSD(T)": 7.3}, "spread_across_methods_in_powers_of_ten": 1.9, "in_ωB97M-V": {"set_by": "the products' parting", "ΔH_kJ_per_mol": 91, "log10_of_the_prefactor_of_exp(−ΔH/RT)_per_s": 17.1}}, "300 °C": {"log10_of_the_rate_per_s": {"ωB97M-V": 9.0, "PBE0-D3(BJ)": 7.6, "r²SCAN-D4": 9.2, "ωB97M(2)": 9.2, "CCSD(T)": 9.1}, "spread_across_methods_in_powers_of_ten": 1.6, "in_ωB97M-V": {"set_by": "the products' parting", "ΔH_kJ_per_mol": 90, "log10_of_the_prefactor_of_exp(−ΔH/RT)_per_s": 17.2}}, "400 °C": {"log10_of_the_rate_per_s": {"ωB97M-V": 10.3, "PBE0-D3(BJ)": 9.1, "r²SCAN-D4": 10.5, "ωB97M(2)": 10.5, "CCSD(T)": 10.4}, "spread_across_methods_in_powers_of_ten": 1.3, "in_ωB97M-V": {"set_by": "the products' parting", "ΔH_kJ_per_mol": 89, "log10_of_the_prefactor_of_exp(−ΔH/RT)_per_s": 17.2}}}, "species": [{"species": "[BeI2]2", "name": "beryllium diiodide dimer", "formula": "Be2I4", "spin": "singlet", "starts_relaxed": {"by the learned potential": 56, "by DFT, until clearly higher": 3}, "in_PBE0-D3(BJ)": {"bonds_to_the_centre": [{"ligand": "I", "count": 2, "distances_Å": {"Be–I": 2.198}, "bond_order": 0.61, "relaxed_force_constant_N_per_m": 183, "ligand's_intrinsic_charge_e": -0.71}, {"ligand": "I", "count": 2, "binds": "bridging", "distances_Å": {"Be–I": [2.362, 2.363]}, "sum_of_those_bonds'_orders": 0.78, "ligand's_intrinsic_charge_e": -0.62}], "angles_degrees": {"I–Be–I": [104, 128]}, "distance_between_the_centres_Å": 2.902, "bond_order_between_the_centres": 0.0, "centre's_charge_e": {"intrinsic": 1.33, "Bader": 1.6}, "dipole_moment_D": 0.01, "highest_filled_level_eV": -7.48, "orbital_gap_eV": 6.13, "zero_point_energy_kJ_per_mol": 19.4, "entropy_at_298_K_J_per_mol_K": 433, "strongest_harmonic_infrared_bands_[cm⁻¹,km/mol]": [[132, 1], [230, 6], [521, 174], [673, 666]], "atoms_Å": "Be 0.000 0.000 0.000; I -0.805 0.733 -1.910; I 0.235 1.189 2.027; Be 1.069 -0.966 2.518; I 1.885 -1.696 4.425; I 0.831 -2.157 0.493"}}, {"species": "BeI2", "name": "beryllium diiodide", "formula": "BeI2", "spin": "singlet", "starts_relaxed": {"by the learned potential": 8, "by DFT, until clearly higher": 3}, "in_PBE0-D3(BJ)": {"bonds_to_the_centre": [{"ligand": "I", "count": 2, "distances_Å": {"Be–I": 2.159}, "bond_order": 0.66, "relaxed_force_constant_N_per_m": 208, "ligand's_intrinsic_charge_e": -0.67}], "angles_degrees": {"I–Be–I": [180]}, "centre's_charge_e": {"intrinsic": 1.34, "Bader": 1.62}, "dipole_moment_D": 0.0, "highest_filled_level_eV": -8.01, "orbital_gap_eV": 6.99, "zero_point_energy_kJ_per_mol": 8.5, "entropy_at_298_K_J_per_mol_K": 291, "strongest_harmonic_infrared_bands_[cm⁻¹,km/mol]": [[178, 20], [889, 390]], "atoms_Å": "Be 0.000 0.000 0.000; I 2.020 -0.181 0.740; I -2.020 0.180 -0.739"}}], "notes_on_the_results": {"remarks": ["The dimer is bridged by 2 I."]}, "run_times": ["search over shapes, conformers and spins, with the learned potential OrbMol-v2, 2 runs (3 to 6 atoms): 13 to 57 s each on 4 vCPUs (AMD EPYC).", "PBE0-D3(BJ) relaxations and vibrations, in the DFT code (6 atoms): 463 s on 8 vCPUs (AMD EPYC).", "single points in four functionals, with PBE0's charges and bond orders, in the DFT code (6 atoms): 121 s on 8 vCPUs (AMD EPYC).", "PBE0-D3(BJ) relaxations and vibrations, in the DFT code (3 atoms): 129 s on 4 vCPUs (AMD EPYC).", "single points in four functionals, with PBE0's charges and bond orders, in the DFT code (3 atoms): 39 s on 4 vCPUs (AMD EPYC).", "PBE0 single points without and with spin–orbit coupling, in the DFT code, 2 runs (3 to 6 atoms): 9 to 14 s each on 4 vCPUs (AMD EPYC).", "CCSD(T) in a triple-zeta basis, and MP2 in a quadruple-zeta one, in the DFT code (6 atoms): 91 s on 16 vCPUs (AMD EPYC).", "CCSD(T) in a triple-zeta basis, and MP2 in a quadruple-zeta one, in the DFT code (3 atoms): 12 s on 8 vCPUs (AMD EPYC)."]}